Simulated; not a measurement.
{"material": "amorphous Sb₂₉Ge₂₀Te₄₄Se₇", "nominal_atomic_percent": {"Ge": 20.0, "Sb": 29.0, "Se": 7.0, "Te": 44.0}, "how_its_cells_were_made": "A learned potential (a NEP) cooled 6 melts of about 100 atoms (starting temperature 1200 K) at 0.7 to 2.1 K/ps, under 0.3 GPa, and another, PET-MAD, annealed them. VASP, in r²SCAN+rVV10 without spin, then relaxed each glass's atoms and volume at 0 K. The melts were cooled under a load, which was chosen to bring six trial glasses near their measured densities. So fast a quench leaves more disorder than a real glass has, and the composition may really crystallise or unmix.", "cell": "Number 1 of 6. One cell's values scatter about the glass's.", "atoms_in_the_cell": {"Ge": 20, "Sb": 28, "Se": 7, "Te": 43}, "structure": {"method": "A learned potential's quench, last relaxed in r²SCAN+rVV10 by our DFT code.", "cubic_cell_side_angstrom": 14.688, "positions_angstrom": {"Ge": [[8.61, 10.35, 1.68], [14.53, 9.57, 0.96], [5.74, 8.21, 14.2], [10.59, 6.67, 8.53], [6.45, 7.81, 3.69], [9.97, 13.37, 7.43], [2.29, 0.58, 0.37], [10.45, 5.32, 14.15], [14.32, 4.51, 7.9], [10.36, 12.72, 9.87], [3.83, 5.36, 11.33], [8.14, 9.22, 9.82], [7.07, 4.22, 3.27], [1.24, 7.87, 9.09], [0.73, 10.3, 12.05], [7.89, 0.93, 10.75], [3.69, 9.12, 0.61], [11.58, 5.38, 10.88], [13.42, 9.42, 4.83], [11.36, 12.81, 0.67]], "Sb": [[5.89, 10.4, 6.34], [10.21, 10.23, 3.86], [4.56, 0.81, 3.24], [2.46, 2.68, 4.39], [5.72, 2.94, 8.12], [10.41, 2.18, 10.69], [2.12, 2.43, 10.05], [12.34, 1.07, 12.49], [14.1, 5.11, 3.49], [2.63, 7.64, 5.19], [0.11, 6.47, 12.74], [6.49, 11.96, 2.37], [4.73, 13.89, 8.23], [4.38, 11.12, 11.48], [6.82, 6.46, 7.43], [4.69, 14.06, 11.76], [13.88, 14.33, 8.26], [14.61, 13.38, 2.87], [1.61, 3.87, 1.92], [8.91, 1.1, 2.43], [7.57, 5.48, 11.44], [4.28, 12.7, 5.63], [3.9, 4.99, 5.59], [4.58, 1.98, 0.57], [1.76, 11.75, 6.66], [12.12, 9.53, 8.17], [9.85, 3.37, 5.83], [11.36, 1.94, 3.78]], "Se": [[7.86, 3.23, 1.25], [12.53, 4.56, 13.04], [13.78, 6.48, 10.29], [2.46, 13.52, 2.08], [10.66, 10.31, 10.19], [3.69, 1.47, 7.41], [14.24, 2.27, 9.35]], "Te": [[4.89, 5.68, 2.84], [7.91, 12.08, 4.87], [1.85, 7.41, 1.08], [5.8, 7.38, 9.93], [10.23, 0.36, 14.48], [5.36, 3.04, 10.97], [11.25, 12.8, 3.29], [10.13, 10.77, 14.31], [14.24, 3.1, 5.46], [7.68, 0.82, 8.05], [8.68, 4.72, 8.73], [6.76, 10.14, 12.79], [2.34, 8.1, 11.68], [2.89, 11.26, 14.04], [14.57, 10.31, 9.34], [3.49, 8.9, 7.58], [8.88, 8.47, 7.2], [0.89, 10.74, 3.79], [6.8, 11.43, 8.85], [5.5, 5.66, 13.7], [2.45, 4.85, 8.5], [7.78, 7.85, 1.23], [5.96, 14.37, 14.26], [11.73, 5.43, 6.44], [1.94, 14.35, 12.63], [4.66, 9.83, 3.06], [0.86, 14.44, 5.93], [8.4, 13.1, 11.53], [12.44, 8.48, 2.45], [0.01, 1.73, 1.02], [12.27, 12.01, 6.75], [0.03, 7.32, 6.16], [1.82, 3.88, 12.52], [6.73, 2.1, 4.74], [11.86, 4.05, 2.05], [8.91, 5.66, 4.38], [13.31, 9.03, 13.22], [13.91, 12.56, 0.15], [11.47, 0.95, 7.54], [9.82, 7.26, 12.14], [2.31, 12.79, 9.39], [9.05, 3.22, 13.0], [12.56, 13.25, 11.29]]}}, "density": {"method": "The volume that VASP's r²SCAN+rVV10 gave after the learned potential's quench.", "known_error": "It was about 4% under the measured density in 32 chalcogenide glasses and films.", "g_per_cm3": 5.71}, "thermal_conductivity": {"method": "Calculated by the harmonic theory of Allen and Feldman, in r²SCAN+rVV10 without spin, by our plane-wave PAW DFT code. That relaxed the cell's atoms again at its volume, to 0.003 eV/Å, and found its force constants by perturbation theory, at 300 eV and Γ. They were interpolated to 4×4×4 wavevectors, with the long-ranged forces of the Born charges. A mode's diffusivity sums its couplings to the others by the heat flux, and we gave that sum's delta function a Gaussian's standard deviation of 0.3 meV, which is four spacings of the lower half of the modes. The modes have Bose–Einstein statistics, and the structure is frozen at every temperature. Anharmonicity, the long free paths of sound waves, any electrons' heat and a film's interfaces are left out.", "known_error": "It usually reads low, and it failed its check on changes. For about 35 chalcogenide glasses and films at room temperature, it gave a median of about 0.75 of the measured value, and 0.6 to 1.15 for eight in ten. Most bulk selenides read about 0.7, as did Ge₂Sb₂Te₅, the best-measured film, while one laboratory's films and two Te-rich glasses mostly read high. It followed the changes among bulk Ge–Ga–Se glasses, but among like tellurides it did worse than assuming none. Other temperatures are unchecked, and many such glasses soften or crystallise below 600 K.", "at_300_k_w_per_m_k": 0.161, "along_x_y_and_z_at_300_k_w_per_m_k": [0.177, 0.152, 0.154], "by_temperature_w_per_m_k": {"100 K": 0.15, "150 K": 0.156, "200 K": 0.159, "250 K": 0.16, "300 K": 0.161, "400 K": 0.162, "500 K": 0.162, "600 K": 0.162}}, "dielectric_response": {"method": "Perturbation theory in r²SCAN+rVV10 by our DFT code, on one shifted k-point, with the ions' part from the harmonic modes at Γ. One soft mode can dominate that part in a cell.", "known_error": "These weren't checked against measurements, and defect levels in a quenched cell's gap can inflate them. In 99 chalcogenide cells the electronic constant was a median 6% above that of a method in VASP, and the static one 9%. In this cell, the program warned that the k-points may be too few for this response.", "electronic_dielectric_constant": 21.5, "static_dielectric_constant": 49.1, "mean_born_charges_e": {"Ge": 2.35, "Sb": 2.47, "Se": -2.69, "Te": -2.27}}, "notes_on_the_results": {"remarks": ["3 of the 6 melts showed Bragg peaks at first, and ended amorphous only when cooled again, faster."]}, "run_times": ["r²SCAN+rVV10 relaxation, perturbation theory with a field and Allen–Feldman sums in our DFT code (98 atoms): 1,144 s on 16 vCPUs (AMD EPYC)."]}